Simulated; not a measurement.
{"formula": "Ag2Te", "space_group": "P2_1/c", "property": "Seebeck coefficient against doping and temperature", "of": {"carriers": "electrons"}, "method": {"name": "Boltzmann equation at a constant relaxation time, on HSE06's bands with spin–orbit coupling, as our own script fitted them to its levels and r²SCAN's", "program": "The DFT code and BoltzTraP2 26.3.1", "known_error": "In our tests on five undoped semimetals at 300 K, it had the wrong sign in two, and missed the measured coefficients by 8 to 79 μV/K, while it gave another, Fe₂VAl, a false gap of about 1 eV. In later tests with the DFT code on ScAs and WSi₂, whose bands overlap by over 1 eV, it had the right signs, and missed their small coefficients by up to 7 μV/K. In our tests on 16 doped crystals with gaps under 1 eV in r²SCAN, it missed 66 measured coefficients by 20 μV/K in the median, and nine in ten by under 70."}, "notes": ["BoltzTraP2 interpolated the bands from 638 k-points that symmetry leaves distinct, and misses further points near the edges by about 2 meV.", "The undoped values hang on the gap, and the coefficient above all on the assumption that electrons and holes have the same relaxation time.", "Each mass is that of one parabolic band with as many electrons and the same conductivity or Seebeck coefficient. Those are of the electrons alone, and count the undoped crystal's own among them.", "The values without an axis are for grains of all orientations side by side. In so low a symmetry the axes are the conductivity's principal ones, which are found anew at each doping and temperature.", "While one sign of carrier conducts, the coefficient depends on how the relaxation time changes with energy, and not on its length. The second set of values has scattering in proportion to the density of states, which in doped crystals missed measurements by more, nearly always falling short, and sometimes had the wrong sign.", "Doping only moves the Fermi level in the static crystal's bands, which is crude at 10²¹ per cm³. Phonon drag and polarons are left out, and whether the crystal can be so doped or so heated isn't calculated.", "The remaining notes are on the crystal's structure and ground state.", "A real form can lie above another if it is made at high pressure or temperature. DFT can also misrank two forms, as r²SCAN puts rutile above anatase, and hcp Co above bcc.", "r²SCAN puts Cu's and Ag's filled d levels too high, so such a compound's gap is typically 0.6 to 1.1 eV too narrow, and can close."], "caution": "Some of these results are doubtful; see the notes after them.", "structure": {"cell": {"a": 8.004, "b": 4.498, "c": 9.054, "beta": 121.93}, "sites": [["Ag", "4e", 0.0322, 0.1174, 0.1589], ["Ag", "4e", 0.3349, 0.645, 0.3471], ["Te", "4e", 0.2724, 0.1468, 0.5316]], "relaxed_in": "r²SCAN", "starting_structure": "a measured one from the Crystallography Open Database"}, "values": {"net_doping_per_cm3": [1e+18, 1e+19, 1e+20, 1e+21], "seebeck_coefficient_microvolt_per_K": {"300 K": [-49, -46, null, null], "600 K": [-20, -55, null, null], "900 K": [-17, -39, null, null]}, "seebeck_coefficient_with_scattering_by_density_of_states_microvolt_per_K": {"300 K": [-62, -6, null, null], "600 K": [-41, -25, null, null], "900 K": [-39, -33, null, null]}, "seebeck_coefficient_by_axis_microvolt_per_K": {"best conducting": {"300 K": [-71, -38, null, null], "600 K": [-49, -60, null, null], "900 K": [-49, -59, null, null]}, "second": {"300 K": [-77, -60, null, null], "600 K": [-52, -77, null, null], "900 K": [-44, -62, null, null]}, "third": {"300 K": [113, -58, null, null], "600 K": [128, 9, null, null], "900 K": [111, 60, null, null]}}, "conductivity_over_relaxation_time_1e18_per_ohm_m_s": {"300 K": [1.3, 3.2, null, null], "600 K": [3.2, 3.8, null, null], "900 K": [5.4, 5.8, null, null]}, "conductivity_over_relaxation_time_by_axis_1e18_per_ohm_m_s": {"best conducting": {"300 K": [2.7, 6.0, null, null], "600 K": [5.5, 6.7, null, null], "900 K": [8.5, 9.2, null, null]}, "second": {"300 K": [0.8, 2.6, null, null], "600 K": [2.4, 3.2, null, null], "900 K": [4.6, 5.0, null, null]}, "third": {"300 K": [0.51, 1.0, null, null], "600 K": [1.6, 1.6, null, null], "900 K": [3.1, 3.1, null, null]}}, "undoped_seebeck_coefficient_microvolt_per_K": {"300 K": -35, "600 K": -15, "900 K": -14}, "undoped_seebeck_coefficient_with_scattering_by_density_of_states_microvolt_per_K": {"300 K": -71, "600 K": -43, "900 K": -39}, "undoped_seebeck_coefficient_by_axis_microvolt_per_K": {"best conducting": {"300 K": -70, "600 K": -47, "900 K": -48}, "second": {"300 K": -63, "600 K": -48, "900 K": -42}, "third": {"300 K": 164, "600 K": 141, "900 K": 116}}, "undoped_conductivity_over_relaxation_time_1e18_per_ohm_m_s": {"300 K": 1.2, "600 K": 3.1, "900 K": 5.4}, "undoped_conductivity_over_relaxation_time_by_axis_1e18_per_ohm_m_s": {"best conducting": {"300 K": 2.4, "600 K": 5.4, "900 K": 8.4}, "second": {"300 K": 0.72, "600 K": 2.4, "900 K": 4.5}, "third": {"300 K": 0.53, "600 K": 1.6, "900 K": 3.2}}, "undoped_carriers_of_each_sign_per_cm3": {"300 K": 2.3e+18, "600 K": 8.7e+18, "900 K": 1.9e+19}, "fermi_level_above_the_conduction_band_bottom_eV": {"300 K": [0.07, 0.17, null, null], "600 K": [0.14, 0.18, null, null], "900 K": [0.21, 0.23, null, null]}, "conductivity_mass_in_electron_masses": {"300 K": [0.062, 0.089, null, null], "600 K": [0.094, 0.1, null, null], "900 K": [0.12, 0.13, null, null]}, "seebeck_mass_in_electron_masses": {"300 K": [0.072, 0.073, null, null], "600 K": [0.082, 0.087, null, null], "900 K": [0.1, 0.11, null, null]}, "highest_power_factor_over_relaxation_time_1e10_W_per_m_K2_s": {"300 K": 0.77, "600 K": 2.7, "900 K": 5.3}, "doping_at_that_power_factor_per_cm3": {"300 K": 5e+18, "600 K": 5e+19, "900 K": 9e+19}, "seebeck_coefficient_at_that_power_factor_microvolt_per_K": {"300 K": -59, "600 K": -55, "900 K": -63}, "gap_of_these_bands_eV": 0.03}, "ground_state": {"method": "r²SCAN", "program": "dft", "energy_above_hull_meV_per_atom": 9, "magnetic_order": "none"}, "notes_on_the_results": {"notes": ["The bands are r²SCAN's, corrected by a fit to HSE06's own levels at 62 k-points. Near the edges the fit misses a point that is left out of it by about 20 meV, on average.", "The bands have a gap of 0.03 eV, against an overlap of 0.02 eV in r²SCAN with spin–orbit coupling. A narrow gap or an overlap can change much with the method, and these results with it. HSE06 was made self-consistent on a thin k-mesh, which can widen a narrow gap by about 0.05 eV.", "Within 0.3 eV of their bottom, the conduction bands have minima at Γ (one valley). Near the valence band's top the fit misses one of HSE06's own levels by 28 meV.", "If the real crystal has a gap, even HSE06 may leave it too narrow or closed, since the structure was relaxed without one, which can move the bonds that set it.", "The undoped crystal's own electrons and holes change the coefficient by 10 μV/K or more up to 10¹⁸ per cm³ at 300 K, up to 10¹⁹ at 600 K and up to 10¹⁹ at 900 K, and the second set's often at heavier doping and lower temperature too. Those values hang on the gap, and on giving electrons and holes the same relaxation time.", "A null Seebeck coefficient at one doping is where the Fermi level would lie over 0.5 eV beyond the gap, which wasn't calculated.", "The highest power factor is sought among the dopings of 10¹⁷ to 10²¹ per cm³ that give the coefficient the carriers' own sign, and leave the Fermi level within 0.5 eV of the gap. At 900 K it is still rising at one of those limits. At 300, 600 and 900 K its coefficient is under 100 μV/K in size, so the carriers' own conduction of heat would leave a poor thermoelectric.", "The remaining notes are on the crystal's structure and ground state.", "The crystal lies 9 meV per atom above another structure of this formula, one from our own calculations in space group P2_1/c too but with its atoms arranged differently."]}, "run_times": {"this_property": ["r²SCAN+SOC single point with band energies, 14 runs (12 atoms, 180 k-points): from 32 s (bands at 8 k-points) to 67 s (bands at 65 k-points) on 16 vCPUs (AMD EPYC), summing to 13 min.", "Gaussian-process model of a hybrid's correction to the bands, 5 runs: 2 to 3 s each on 4 vCPUs (AMD EPYC), summing to 12 s.", "HSE06+SOC single point with band energies, 5 runs (12 atoms, 12 k-points, light settings): from 72 s (bands at 9 k-points) to 1.8 min (bands at 12 k-points) on 32 vCPUs (AMD EPYC), summing to 7.5 min.", "BoltzTraP2, band interpolation and Boltzmann transport (12 atoms, 8 bands, 638 irreducible k-points): 28 s on 4 vCPUs (AMD EPYC).", "BoltzTraP2, band interpolation and search for valleys (12 atoms, 8 bands, 638 irreducible k-points): 25 s on 4 vCPUs (AMD EPYC).", "Together these used 7.5 vCPU-hours."]}}